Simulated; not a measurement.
{"formula": "PdCrO4", "space_group": "Cmcm", "property": "magnetic ground state among collinear orders", "method": {"name": "r²SCAN", "program": "dft", "known_error": "On insulators without a U in our tests, it told rightly whether a magnet has a net moment or is an antiferromagnet in 124 of 135, missed measured ordered moments by 0.4 μB on average, and gave an order to 9 of 22 that really have none. Its competing phases and elements may have used any of our builds. Put on one zero, their energies agreed within 0.13 meV per atom in nine of ten, but about one magnetic run in fifty ended in another state."}, "notes": ["The moments are spins alone, and a site's is that within a sphere whose radius is about 0.4 of its atom's shortest bond."], "caution": "Some of these results are doubtful; see the notes after them.", "structure": {"cell": {"a": 5.599, "b": 8.401, "c": 6.603}, "sites": [["Pd", "4a", 0, 0, 0], ["Cr", "4c", 0, 0.3565, 0.25], ["O", "8f", 0, 0.2464, 0.0481], ["O", "8g", 0.2502, 0.4703, 0.25]], "relaxed_in": "r²SCAN", "starting_structure": "a calculated one from the Open Quantum Materials Database"}, "values": {"magnetic_order": "antiferromagnetic", "kind_of_order_is_decided_in_this_method": true, "net_moment_μB_per_formula_unit": 0.0, "site_moments_μB": {"Pd": [1.06, -1.06]}, "list_of_orders": [{"order": "the ground state's order (spins opposed in all of the Pd–Pd pairs at 3.29 Å and half at 5.07 Å)", "energy_meV_per_magnetic_atom": -66}, {"order": "spins opposed in all of the Pd–Pd pairs at 3.29 Å and all at 5.07 Å", "energy_meV_per_magnetic_atom": -65}, {"order": "spins opposed in all of the Pd–Pd pairs at 3.29 Å and none at 5.07 Å", "energy_meV_per_magnetic_atom": -61}, {"order": "parallel spins", "energy_meV_per_magnetic_atom": 0}]}, "ground_state": {"method": "r²SCAN", "program": "dft", "energy_above_hull_meV_per_atom": 22}, "notes_on_the_results": {"notes": ["By their coarse meshes of k-points, the list's energies can be several meV off.", "Spins are opposed in all of the Pd–Pd pairs at 3.30 Å. The spins form alternating (112) layers, 2.7 Å apart.", "This is the lowest state found from 22 collinear starts. The list's distances and energies, per Pd, are from rougher runs with fewer k-points, on the structure relaxed from parallel spins. With the two compared states relaxed and with the full k-points, this state lies 72 meV per Pd below parallel spins. The list leaves out further states, from +7.7 up. In the list, the state at 0 is a metal.", "In its magnetic order, a distortion shifts atoms by up to 0.02 Å, which is averaged out in the structure that is given.", "Without a U, the gap in r²SCAN of a compound with moments on an open d shell can be several times too narrow."]}}